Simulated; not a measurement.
{"formula": "Cs4CaGe3Br12", "space_group": "Im-3m", "property": "effective masses", "method": {"name": "r²SCAN+rVV10 without spin–orbit coupling or phonons, as the bare bands' conductivity masses, averaged over each edge's carriers at 300 K", "program": "The DFT code and BoltzTraP2 26.3.1", "known_error": "In our tests against HSE06 with spin–orbit coupling, r²SCAN's mean masses were 8% off for the electrons of 12 semiconductors and 13% off for the holes of nine, which were mostly too light."}, "notes": ["The distance to the next band is the least at one k-point, among the states within 0.1 eV of the edge.", "The calculated cell is nearly 4 copies of a smaller one. That folds the bands, so the next band can be the same one, brought from another wavevector.", "The remaining notes are on the crystal's structure and ground state.", "The gap of a halide in r²SCAN+rVV10 is typically 25 to 35% too narrow, by our tests."], "structure": {"cell": {"a": 11.09}, "sites": [["Cs", "8c", 0.25, 0.25, 0.25], ["Ca", "2a", 0, 0, 0], ["Ge", "6b", 0, 0.5, 0.5], ["Br", "12d", 0.25, 0, 0.5], ["Br", "12e", 0.2537, 0, 0]], "relaxed_in": "r²SCAN+rVV10", "starting_structure": "a calculated one from the Alexandria database"}, "values": {"electron_mass_mₑ": 0.28, "electron_density_of_states_mass_mₑ": 1.5, "effective_density_of_conduction_states_at_300_K_per_cm3": 4.8e+19, "distance_to_the_next_conduction_band_eV": 0.0, "hole_mass_mₑ": 0.24, "hole_density_of_states_mass_mₑ": 0.22, "effective_density_of_valence_states_at_300_K_per_cm3": 2.6e+18, "distance_to_the_next_valence_band_eV": 1.15}, "ground_state": {"method": "r²SCAN+rVV10", "program": "dft", "energy_above_hull_meV_per_atom": 20, "magnetic_order": "none"}, "notes_on_the_results": {"notes": ["Three bands meet at the conduction bottom, to within 5 meV."]}, "run_times": {"this_property": ["r²SCAN+rVV10 single point with band energies, 6 runs (20 atoms, 3×3×3 k-mesh): from 10 s (bands at 10 k-points) to 80 s (bands at 320 k-points) on 16 vCPUs, summing to 4.0 min.", "r²SCAN+rVV10 single point with band energies (20 atoms, 3×3×3 k-mesh, bands at 1 k-point): 18 s on 4 vCPUs (Intel Xeon).", "BoltzTraP2, band interpolation and Boltzmann transport (20 atoms, 5 bands, 460 irreducible k-points): 6 s on 4 vCPUs (Intel Xeon).", "Together these used 66 vCPU-minutes."]}}